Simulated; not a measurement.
{"step": "MoBr3* → MoBr2* + Br*", "face": "Mo₃Si(110)", "about": "Part of a network of reactions for the thermal atomic layer deposition of Mo3Si on itself. The slab was cut from the crystal at rev-vdW-DF2's lattice (a = 4.891 Å), and is 6.7 Å thick, with its lowest 44% of atoms held and Si outermost. In rev-vdW-DF2 it had the lowest surface energy of 15 endings of 5 low-index faces that aren't polar, each in its smallest cell, at chemical potentials midway between those of the film's equilibria with its two neighbouring solids. In rev-vdW-DF2's tests of this slab with Cl, CO and an adatom, a finer k-mesh than the energies' moved an energy of adsorption by up to 0.008 eV (0.5%), a wider cell (where the site was the same) by 0.005 eV (0.3%), and more held layers by 0.05 eV (3.1%), where the percentages are of those energies' mean size.", "method": "Plane-wave PAW DFT in our DFT code. rev-vdW-DF2 made the structures and vibrations, from starts that learned potentials proposed, and r²SCAN+rVV10, optB88-vdW and RPBE are single points on those structures. optB88-vdW is close kin to rev-vdW-DF2, so their agreement shows little, and RPBE has no dispersion, so it binds large fragments too weakly. A star marks what is adsorbed. Each fragment is alone in its cell on a clean face, where a film that grows is crowded and rough. Energies are electronic, with no zero-point energy unless they say so. The slab is Mo48Si24, with its lowest 32 atoms held, in a cell of 1.35 nm² by 22.5 Å, with a dipole correction. Its k-mesh is 2×2 shifted for structures and 3×3 shifted for energies, which are extrapolated from a Gaussian smearing of 0.2 eV. Each energy had a search for lower electronic states. rev-vdW-DF2's also tested for a magnet, and the other methods have spin only where it found one. Wavenumbers are with the slab held still, so by the reduced mass the stretch of a bond to one of its atoms is too low, by up to about half where that atom is much the lighter. Reactants and products are each at their lowest found, and apart, from runs that aren't among those timed here. Atoms count as bonded within 1.22 times the sum of their covalent radii plus 0.1 Å, and hollows of different stacking aren't told apart.", "search": "The learned potential PET-MAD began 18 scans and 40 guesses with the bonds half made, and refined the lowest, which it also tried at 24 other places. Another learned potential climbed from 32 copies of the lowest tops. DFT tried 2 of the lowest paths, and a lower one may exist. Moves between sites and conformers are taken to be faster than the step. One calculator jumped between all these structures, which is the likely cause of any warning on its trajectory's energy.", "known_errors": ["Against 15 barriers of small molecules on Ru, Rh, Ir and NiAl, derived from measurements (three are those of functionals that match molecular beams, one of them RPBE), the mean absolute error was 0.41 eV (46% of the mean size) in rev-vdW-DF2, 0.50 (55%) in r²SCAN+rVV10, 0.35 (39%) in optB88-vdW and 0.16 (18%) in RPBE. On average rev-vdW-DF2 put the 7 from the gas 0.56 eV (77%) too low, the 5 splittings on the surface 0.29 eV (31%) too low and the 3 recombinations 0.28 eV (22%) too high. In rev-vdW-DF2, 29 differences between them of over 0.2 eV (0.87 on average) were 58% off, and 86% had the right sign. So rev-vdW-DF2 missed our pass mark (0.2 eV and 25%, with differences under 50% off and 85% right in sign). RPBE met it. Trends between faces are barely tested. No measured case had a halogen, a precursor or a large ligand, or was on Mo or a silicide.", "In all 26 whole reactions that were checked against tabulated enthalpies (of metal halides, carbonyls and RuO₄), all four methods put the way from the gaseous precursor to the film too far uphill, by a mean 1.6 to 1.9 eV a molecule (47% to 57% of the mean size). Their spread doesn't show this error, and how it's shared among the steps is unknown.", "A random 162 steps were searched again on PET-MAD alone, about three times as hard and from another seed. In rev-vdW-DF2 its top was over 0.1 eV lower (about 14% of a typical barrier) in 24, and that much higher in 11. Only 10 of the lower ones were converged saddles that lead to the products, and those were at most 0.5 eV lower.", "As a test of the program alone, VASP made r²SCAN+rVV10 single points on the same structures for 1099 steps of smaller fragments without spin. Its barriers differed from our DFT code's by a mean 0.004 eV (0.6% of their mean size), and by at most 0.03."], "outcome": "The top is a saddle that was converged on DFT's forces, with a negative curvature along its mode. DFT relaxations from its two sides gave the structures before and after it. Those could stop at 0.05 eV/Å, so either may be a shelf and no true minimum.", "top_above_the_reactants_eV": {"rev-vdW-DF2": 0.18, "r²SCAN+rVV10": 0.22, "optB88-vdW": 0.16, "RPBE": 0.12, "range": "0.10 eV, 59% of their mean size (0.06 eV without RPBE)"}, "reaction_energy_eV": {"rev-vdW-DF2": 0.01, "r²SCAN+rVV10": 0.03, "optB88-vdW": 0.02, "RPBE": -0.09, "range": "0.12 eV, of values near zero (0.02 eV without RPBE)", "signs": "too near zero to tell"}, "rates": {"about": "By transition-state theory, at kT/h over the highest in free energy of the top and the two sides, with no tunnelling, diffusion or count of equivalent paths. Where two fragments meet, a constant is per site, and is to be multiplied by both coverages. The adsorbate's atoms vibrate harmonically on a rigid slab, with imaginary modes and those under 50 cm⁻¹ raised to that, which understates the entropy of what is loosely bound.", "°C": [200, 300, 400], "forward": {"rev-vdW-DF2_zero_point_change_to_the_top_eV": -0.01, "rev-vdW-DF2_prefactor_over_the_top_at_300_°C_per_s": "2.6e+12", "log10_rate_constant_per_s": {"rev-vdW-DF2": [10.6, 10.9, 11.1], "r²SCAN+rVV10": [10.1, 10.5, 10.8], "optB88-vdW": [10.8, 11.1, 11.3], "RPBE": [11.2, 11.4, 11.6], "range": [1.1, 0.9, 0.8], "range_without_RPBE": [0.7, 0.6, 0.5]}}, "backward": {"rev-vdW-DF2_zero_point_change_to_the_top_eV": 0.0, "rev-vdW-DF2_prefactor_over_the_top_at_300_°C_per_s": "2.1e+12", "log10_rate_constant_per_s": {"rev-vdW-DF2": [10.6, 10.9, 11.1], "r²SCAN+rVV10": [10.3, 10.7, 10.9], "optB88-vdW": [10.9, 11.2, 11.3], "RPBE": [10.2, 10.5, 10.8], "range": [0.7, 0.7, 0.5], "range_without_RPBE": [0.6, 0.5, 0.4]}}}, "in_rev-vdW-DF2": {"apart": {"MoBr3*": "Mo to 4 Mo and 2 Si; Br to 1 Mo (×2); Br to 1 Mo and 1 Si", "MoBr2*": "Mo to 5 Mo and 2 Si; Br to 1 Mo (×2)", "Br*": "Br to 1 Mo and 1 Si"}, "along_the_path": {"before": {"eV_against_the_top_on_the_structures_mesh": -0.15, "parting_Mo1–Br3_Å": 2.89, "bonded": "Mo to 4 Mo and 2 Si; Br to 1 Mo (×2); Br to 1 Mo and 1 Si"}, "top": {"eV_against_the_top_on_the_structures_mesh": 0.0, "parting_Mo1–Br3_Å": 4.12, "bonded": "Mo to 4 Mo and 2 Si; Br to 1 Mo (×3)"}, "after": {"eV_against_the_top_on_the_structures_mesh": -0.11, "parting_Mo1–Br3_Å": 5.1, "bonded": "Mo to 5 Mo and 2 Si; Br to 1 Mo (×2); Br to 1 Mo and 1 Si"}}, "at_the_top": {"bonds_to_the_slab_Å": {"Mo1–Si(s)": [2.45, 2.47], "Mo1–Mo(s)": [2.54, 2.9, 3.15, 3.32], "Br2–Mo(s)": [2.74], "Br3–Mo(s)": [2.63], "Br4–Mo(s)": [2.81]}, "own_bonds_Å": {"Mo1–Br2": 2.54, "Mo1–Br4": 2.56}, "bader_charge_e": -0.88, "bader_charges_e": {"Mo1": 0.55, "Br2": -0.46, "Br3": -0.49, "Br4": -0.47}, "work_function_eV": {"clean": 4.7, "with_it": 5.19}, "d_band_centre_of_the_bonded_atoms_when_clean_eV": -0.33, "largest_move_of_a_slab_atom_Å": 0.2, "wavenumbers_cm-1": "18i 30 45 55 58 93 108 142 149 175 206 229", "structure_Å": "Mo1 0.00 0.00 0.92; Br2 0.13 2.15 2.27; Br3 -3.93 0.27 2.12; Br4 0.17 -2.18 2.24; Mo(s) 0.08 -0.14 -1.62; Mo(s) -1.90 1.28 -1.48; Mo(s) 0.46 2.53 -0.42; Mo(s) -0.30 -2.82 -0.45; Si(s) 2.22 0.60 0.03; Si(s) -2.07 -0.95 0.02; Mo(s) -4.36 0.02 -0.47"}}, "run_times": ["a search for a fragment's poses with the learned potential PET-MAD (76 atoms): 483 s on 16 vCPUs (AMD EPYC).", "a search for a step's saddles with the learned potential PET-MAD (76 atoms): 823 s on 16 vCPUs (AMD EPYC).", "rev-vdW-DF2 search for a saddle and its ends in our DFT code, with the learned potential PET-MAD choosing the steps, 2 runs (76 atoms): 619 to 706 s each on 16 vCPUs (AMD EPYC, Intel Xeon).", "rev-vdW-DF2 relaxation of a slab in our DFT code (72 atoms): 31 s on 16 vCPUs (AMD EPYC).", "rev-vdW-DF2 single point on a slab in our DFT code, with a search for lower electronic states, 3 runs (72 to 76 atoms): 19 to 438 s each on 16 vCPUs (AMD EPYC).", "r²SCAN+rVV10 single point on a slab in our DFT code, with a search for lower electronic states, 2 runs (72 to 76 atoms): 95 to 171 s each on 16 vCPUs (AMD EPYC).", "optB88-vdW single point on a slab in our DFT code, with a search for lower electronic states, 2 runs (72 to 76 atoms): 30 to 73 s each on 16 vCPUs (AMD EPYC).", "RPBE single point on a slab in our DFT code, with a search for lower electronic states, 2 runs (72 to 76 atoms): 39 to 67 s each on 16 vCPUs (AMD EPYC, Intel Xeon).", "searches for saddles and their ends with a learned potential, and not DFT (76 atoms): 22 s on one shared H100.", "rev-vdW-DF2 force constants of an adsorbate by finite differences in our DFT code (76 atoms): 416 s on 16 vCPUs (AMD EPYC)."]}